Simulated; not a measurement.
{"formula": "Ru2VIn", "space_group": "P4/mmm", "property": "orbital make-up of the electronic states", "method": {"name": "r²SCAN, with Löwdin's projections of the states", "program": "our DFT code", "known_error": "In our tests on 61 crystals, our DFT code and VASP agreed within 0.05 eV on a centre and 1 point on a share nine times in ten, but another choice of orbitals often changes a share by 10 to 60% of itself, and typically moves a centre by 0.1 eV, or by 0.3 for an early metal's d and 0.7 for a metal's p."}, "notes": ["Our DFT code projects the states on free atoms' orbitals, made orthogonal by Löwdin's method, and our own script averages over energy, so counts and shares are approximate.", "A shell's centre is the mean energy of the middle 80% of its filled states, over all its element's atoms, and its marks are the means around their 10% and 90% points. Its count includes its share of the bonds, so a formally empty shell has one too.", "Energies are from the Fermi level, and states are counted down to −12 eV, or −17 for V 3d, In 5s and In 5p. A shell may have gaps between its marks, so its centre is a mean and needn't be a level. Weight in a distant band can pull a mark far out, and the centre too.", "Densities of states are of both spins, and are converged to about 5%, except beside narrow peaks and in dips. Those at the Fermi level are averaged over about 0.1 eV, so beside a steep edge they take in its tail.", "The rest of the states lies in shells that aren't named, such as most elements' outer s, or in no orbital, as between the atoms. Most metals' empty p shells aren't projected on, so their neighbours' counts and shares take in part of that weight.", "These states are calculated without spin–orbit coupling, which would split In 5p."], "values": {"filled_shells": {"Ru 4d": {"electrons_per_atom": 7.4, "centre_eV": -2.98, "lower_mark_eV": -4.9, "upper_mark_eV": -1.2}, "V 3d": {"electrons_per_atom": 3.7, "centre_eV": -3.08, "lower_mark_eV": -4.8, "upper_mark_eV": -1.2}, "In 5s": {"electrons_per_atom": 1.0, "centre_eV": -7.2, "lower_mark_eV": -9.6, "upper_mark_eV": -3.4}, "In 5p": {"electrons_per_atom": 2.2, "centre_eV": -4.25, "lower_mark_eV": -7.9, "upper_mark_eV": -1.5}}, "states_at_the_fermi_level_per_eV_per_atom": 0.46, "mean_states_per_eV_per_atom_in_ranges_from_the_fermi_level": {"−1.5 to 0 eV": 0.57, "−0.3 to 0 eV": 0.19, "0 to 0.3 eV": 0.91, "0 to 1.5 eV": 1.37}, "shares_at_the_fermi_level_percent": {"V 3d": 57, "Ru 4d": 33, "In 5p": 5, "In 5s": 1, "the rest": 4}, "states_at_the_fermi_level_per_eV_per_atom_of_its_element": {"Ru 4d": 0.3, "V 3d": 1.06, "In 5s": 0.021, "In 5p": 0.095}}, "structure": {"cell": {"a": 3.056, "c": 6.37}, "sites": [["Ru", "2g", 0, 0, 0.2211], ["V", "1c", 0.5, 0.5, 0], ["In", "1d", 0.5, 0.5, 0.5]], "relaxed_in": "r²SCAN", "starting_structure": "a calculated one from the Open Quantum Materials Database"}, "ground_state": {"method": "r²SCAN", "program": "our DFT code", "energy_above_hull_meV_per_atom": 0, "magnetic_order": "none"}, "notes_on_the_results": {"notes": ["Within 1.5 eV of the Fermi level the density of states, per eV and atom and averaged over about 0.1 eV, is highest (1.90) at +0.75 eV. Within 1.5 eV of the Fermi level it is lowest (0.11) at −0.30 eV."]}, "run_times": {"this_property": ["Our DFT code, r²SCAN single point with density of states (4 atoms, 864 k-points, 4,851-point k-mesh for the density of states): 19 s on 4 vCPUs (AMD EPYC)."]}}